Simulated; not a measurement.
{"series": "Loss of OtBu from In(OtBu)Z2 as a radical, in the gas", "what_changes": "the ligand Z, which stays", "about": "These values are gathered from the members' own records, and the series may have further members that aren't given here. A pair of members is compared in the methods that have both. The methods disagree on it if two put it in opposite orders, each by more than any stated margin, and it's otherwise too close to tell if one is within that margin. Signs are counted likewise. A percentage is null where the mean size is within the margin. Agreement between methods doesn't show that they're right.", "quantities": [{"quantity": "the reaction's enthalpy at 298 K, in kJ/mol", "methods_and_checks": ["Single points, in Gaussian bases, on PBE0-D3(BJ) structures, with shared vibrational and spin–orbit terms. CCSD(T) is in a triple-zeta basis, with MP2's correction to quadruple zeta. A member may never have been made. The check that follows covers only the members that are marked as within it. On 36 measured main-group bond enthalpies (nearly all to H, halogens or alkyls, and none of them to Ga or In), ωB97M-V is off by a mean of 10 kJ/mol (3.1%), and passes the marks that were set beforehand."], "members": [{"member": "InMe2(OtBu) (Z = Me)", "ωB97M-V": 339.0, "PBE0-D3(BJ)": 319.9, "r²SCAN-D4": 316.8, "ωB97M(2)": 346.8, "CCSD(T)": 349.0}, {"member": "InCl2(OtBu) (Z = Cl)", "ωB97M-V": 295.3, "PBE0-D3(BJ)": 275.9, "r²SCAN-D4": 273.6, "ωB97M(2)": 305.0, "CCSD(T)": 305.6}, {"member": "In(OtBu)3 (Z = OtBu, tert-butoxo)", "ωB97M-V": 310.9, "PBE0-D3(BJ)": 285.1, "r²SCAN-D4": 279.8, "ωB97M(2)": 318.4, "CCSD(T)": 321.0}], "agreement": {"margin": 4.0, "all methods": {"on_each_member's_sign": {"agree": 3, "disagree": 0}, "on_each_pair's_order": {"agree": 3, "disagree": 0}}, "PBE0-D3(BJ) against ωB97M-V": {"on_each_member's_sign": {"agree": 3, "disagree": 0}, "on_each_pair's_order": {"agree": 3, "disagree": 0}, "mean_difference": -21.4, "mean_absolute_difference_as_percent_of_the_mean_size": 6.8, "mean_absolute_difference_in_changes_between_members_as_percent_of_their_mean_size": 15.3}, "r²SCAN-D4 against ωB97M-V": {"on_each_member's_sign": {"agree": 3, "disagree": 0}, "on_each_pair's_order": {"agree": 3, "disagree": 0}, "mean_difference": -25.0, "mean_absolute_difference_as_percent_of_the_mean_size": 7.9, "mean_absolute_difference_in_changes_between_members_as_percent_of_their_mean_size": 21.5}, "ωB97M(2) against ωB97M-V": {"on_each_member's_sign": {"agree": 3, "disagree": 0}, "on_each_pair's_order": {"agree": 3, "disagree": 0}, "mean_difference": 8.33, "mean_absolute_difference_as_percent_of_the_mean_size": 2.6, "mean_absolute_difference_in_changes_between_members_as_percent_of_their_mean_size": 5.0}, "CCSD(T) against ωB97M-V": {"on_each_member's_sign": {"agree": 3, "disagree": 0}, "on_each_pair's_order": {"agree": 3, "disagree": 0}, "mean_difference": 10.1, "mean_absolute_difference_as_percent_of_the_mean_size": 3.2, "mean_absolute_difference_in_changes_between_members_as_percent_of_their_mean_size": 0.7}}}, {"quantity": "the length of the bond that breaks, in Å", "methods_and_checks": ["Relaxed in PBE0-D3(BJ), in the DFT code. On 33 measured gas-phase bond lengths, PBE0-D3(BJ) is off by a mean of 0.009 Å (0.5%), and passes the marks that were set beforehand."], "members": [{"member": "InMe2(OtBu) (Z = Me)", "PBE0-D3(BJ)": 2.007}, {"member": "InCl2(OtBu) (Z = Cl)", "PBE0-D3(BJ)": 1.958}, {"member": "In(OtBu)3 (Z = OtBu, tert-butoxo)", "PBE0-D3(BJ)": 1.98}]}]}